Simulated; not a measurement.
{"formula": "La3Pt2Si3", "space_group": "Cmcm", "property": "optical response and colour of a metal", "method": {"name": "r²SCAN", "program": "dft", "known_error": "In our tests on 21 metals, its reflectance near 633 nm missed the measured one by 4 percentage points in the median, but by 19 to 28 in copper, TiN and AuAl₂, and in an earlier test by 38 in VN."}, "notes": ["The spectrum is that of independent particles, without local fields or spin–orbit coupling. The free electrons' damping isn't calculated, but taken as 0.1 eV. The transitions between bands are smeared by 0.1 eV, and their lifetimes, which would smooth peaks and dips, are left out.", "A reflectance is a flat surface's at normal incidence, and the colour is that of its mirror reflection in daylight. They and ε are means over polarisations. The film is free-standing and has that mean ε, and the sunlight is AM1.5G. The sphere is far smaller than the wavelength, and a value for a range is a mean over photon energy.", "r²SCAN misplaces the f levels of La, so the transitions from or to them are unreliable.", "The lowest plasmon is taken as the first energy at which ε₁ rises through zero with an ε₂ under 2, or under 5 if that zero is sharp. The strongest peak of energy loss can lie far higher. Over 8 eV ε₁ often grazes zero, so the plasmon can be many eV wide, and another zero could have counted. Its energy hasn't been tested against measurement."], "values": {"unscreened_plasma_energy_of_free_electrons_eV": 2.2, "least_unscreened_plasma_energy_over_polarisations_eV": 1.53, "polarisation_of_plasmon_and_onset": "along a", "lowest_plasmon_eV": 13.93, "interband_onset_eV": null, "reflectance_percent": {"450 nm": 40, "550 nm": 42, "633 nm": 46, "650 nm": 46}, "permittivity_at_633_nm": {"ε1": 2.9, "ε2": 15}, "interband_ε2": {"0.5 eV": 44, "0.75 eV": 37, "1 eV": 28, "1.25 eV": 22, "1.5 eV": 18, "2 eV": 14, "3 eV": 11, "5 eV": 8.9}, "colour_CIELAB": {"L*": 71, "a*": 3, "b*": 3, "C*": 4}, "sunlight_absorbed_by_an_opaque_piece_percent": 51, "daylight_through_a_10_nm_film_percent": 34, "width_of_hyperbolic_range_eV": 0.0, "absorption_of_a_small_sphere_in_water_um2_per_um3": {"400 to 700 nm": 16, "700 to 1350 nm": 6.7}, "mean_interband_ε2_from_800_to_2500_nm": 29}, "structure": {"cell": {"a": 4.285, "b": 11.17, "c": 15.609}, "sites": [["La", "4c", 0, 0.0688, 0.25], ["La", "8f", 0, 0.3548, 0.0934], ["Pt", "8f", 0, 0.359, 0.6178], ["Si", "4c", 0, 0.7757, 0.25], ["Si", "8f", 0, 0.0797, 0.0503]], "relaxed_in": "r²SCAN", "starting_structure": "a calculated one from the Alexandria database"}, "ground_state": {"method": "r²SCAN", "program": "dft", "energy_above_hull_meV_per_atom": 20, "magnetic_order": "none"}, "notes_on_the_results": {"notes": ["The free electrons' plasma energy is 2.20 eV (2.8 along a, 2.1 along b and 1.5 along c). The plasmon is given for light polarised along a, where the crystal conducts best. That polarisation's ε₁ first rises through zero at 0.65 eV, but with an ε₂ of 38 that is too damped to count as a plasmon. The lowest zero that is sharp, or has little loss, is the plasmon at 13.93 eV.", "For light polarised along a, the ε₂ of the transitions between bands is already over 1 at 0.3 eV, the lowest energy that is looked at, so no onset is given. A clear window, in which it stays under 1 just above the plasmon, is looked for only where the plasmon lies under 5 eV.", "At 633 nm, by axis, ε is 6.4 + 16i along a, 3.4 + 13i along b and −1.0 + 15i along c. Depending on the polarisation, it reflects 45% along a, 42% along b and 51% along c, a contrast of 8 points by the unrounded values.", "The absorption of a small sphere of it in water has no strong, clear peak between 0.5 and 5 eV, but rises to 50 μm² per μm³ by 5 eV. The sphere's plasmon needs ε₁ near −3.5 and a small ε₂.", "From 0.75 eV to 1.36 eV, ε₁ is negative for one polarisation and positive for another, and that is the widest of several such stretches. But to count as hyperbolic it has to be larger in size than ε₂ in both, and no such range is 0.05 eV wide. Within that stretch it comes nearest at 1.28 eV, where ε is −0.82 + 19i along a, 2.0 + 21i along b and 8.1 + 26i along c."]}, "run_times": {"this_property": ["r²SCAN single point with independent-particle optics (16 atoms, 160 k-points, 40-point k-mesh for the optics, 279 bands, k·p interpolation between the k-points): 4.4 min on 4 vCPUs (AMD EPYC)."]}}